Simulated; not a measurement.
{"material": "amorphous Ba₀.₇Sr₀.₃O₁ on 4H-SiC", "family": "amorphous insulators on GaN and silicon carbide", "design": {"channel": "4H-SiC", "host": "Ba", "guest": "Sr", "share": 0.3, "nitrogen": 0}, "what": "band alignment of amorphous Ba₀.₇Sr₀.₃O₁ on 4H-SiC(0001)", "method": "The line-up is the mean of 5 stacks in r²SCAN, and the insulator's edges are the median of 5 vibrating cells in dielectric-dependent PBE0. All were quenched with the learned potential PET-MAD. The channel's edges are HSE06's, with spin–orbit coupling. The code is our DFT code, but for the channel's lattice and spin–orbit shift and the permittivity, which are VASP's. The interfaces are abrupt, with no interlayer. A stack has a gap if r²SCAN gives it over 0.3 eV at its one k-point. The others are averaged in, and the barriers are unsound if they are the majority. VASP is version 6.6.1, in our patched build r9 for the channel, and our patched build r10 for the permittivity. Stacks and cells of the glass are tested by their structures, with limits of our own, and those that fail are left out of the means. A stack fails if no chain of bonds leads through its insulator, if it holds a molecule of N₂, or if it partly crystallised. A cell of the glass fails for either of the last two reasons, and also counts as partly crystallised if neighbouring cations' bond-order vectors q₆ overlap by over 0.5 on average. One with a bond between two anions is also run in r²SCAN on 2×2×2 k-points, and fails unless it has a gap of at least 0.5 eV there. Any that fail several tests are counted under only one. The method's own check against measurements was made without these tests. In 2 of the 5 cells of the glass that count, the relaxation stopped with a force of over 0.1 eV/Å left. The largest is 0.13 eV/Å. PET-MAD gives forces in two ways, as the gradient of its energy and by a quicker direct prediction, which needn't agree with it. The glass alone was quenched with the gradient. The stacks, and the glasses in the method's own check against measurements, were quenched with the direct forces. On average, the middles of the stacks' films are 76% as dense as the glass. The optical permittivity is from r²SCAN in VASP.", "check_against_measurements": {"summary": "Barriers for holes were compared with 18 photoemission values from three groups, mostly of simple oxides on GaN. A change of insulator within one group's values was 0.63 eV off, against 1.03 eV for predicting no change, but among the metal oxides alone it was hardly better than predicting no change. Barriers for electrons failed the same check (1.6 eV off, no better than no change), and oxynitrides, the interface's own dipole and the other properties are unchecked.", "properties": {"barrier for holes": {"bar": "missed, with an error in a change of 0.63 eV, where 0.5 was allowed and predicting no change gives 1.03", "least_change_taken_as_resolved": "0.65 eV"}}, "failed": {"barrier for electrons": "an error in a change of 1.63 eV, against a bar of 0.50 and 1.60 for predicting no change"}}, "known_limit": "Against 12 measured cases on GaN and SiC, ten of this method's conduction edges were within about 0.8 eV, as often high as low. MgO's was about 3 eV too low, and that of an oxide of Al and Ti 1.5 eV too high. So a change in the barrier for electrons between insulators was no better than predicting none.", "caveats": ["By our own rule, a cell is partly crystallised if its cations' strongest Bragg peak is over half a perfect crystal's. Glassy ones have 0.15 to 0.4 of it, and some lie between.", "The hybrid's gaps of these glasses can miss those of real films by about 2 eV either way. Silica's is 9.9 eV against a measured 8.9 (Afanas'ev and Stesmans, 2000), and MgO's barriers on GaN are 2.3 eV for holes and 0.1 for electrons, against a measured 1.2 and 2.8 (Supardan and colleagues, 2019)."], "percent_of_stacks_with_a_gap": null, "channel_gap_ev": 3.137, "values": {"electron_barrier_ev": null, "hole_barrier_ev": null, "insulator_gap_ev": 4.05, "density_g_cm3": 5.212, "optical_permittivity": 3.767}, "standard_errors_of_sampling": {"electron_barrier_ev": null, "hole_barrier_ev": null, "insulator_gap_ev": 0.04, "density_g_cm3": 0.075, "optical_permittivity": 0.048}, "tests_of_the_structures": {"stacks": {"calculated": 10, "passed": 5, "partly_crystallised": 4, "split_apart": 1}, "cells_of_the_glass": {"calculated": 6, "passed": 5, "partly_crystallised": 1}}, "definitions": "The barrier for holes is the channel's valence edge less the insulator's, and that for electrons is the insulator's conduction edge less the channel's. By our own rule, the glass's valence edge passes over one filled level for every 20 anions, which in oxides usually puts it 0.2 to 0.7 eV under the highest, and with nitrogen can put it further. Its conduction edge passes over up to as many empty levels that are spread over fewer than ten atoms.", "notes_on_the_results": {"why_null": "Values of percent_of_stacks_with_a_gap, electron_barrier_ev and hole_barrier_ev that aren't known to be sound are left out."}, "run_times": ["r²SCAN and HSE06 on the channel's crystal in our DFT code (8 atoms): 8 s on 16 vCPUs (Intel Xeon).", "melt and quench of the insulator on the channel with PET-MAD, 10 runs (266 atoms): 1,106 to 1,861 s each on 16 vCPUs (AMD EPYC).", "r²SCAN relaxation of the stack in our DFT code, 10 runs (362 atoms): 361 to 1,003 s each on 16 vCPUs (Intel Xeon).", "melt, quench and vibrations of the glass with PET-MAD, on its energy's gradient, 6 runs (92 atoms): 1,599 to 2,182 s each on 4 vCPUs (Intel Xeon).", "r²SCAN relaxation of the glass in our DFT code, 6 runs (92 atoms): 486 to 1,267 s each on 16 vCPUs (AMD EPYC, Intel Xeon).", "levels of the glass in our DFT code, once with HSE06 and twice with dielectric-dependent PBE0, 6 runs (92 atoms): 263 to 602 s each on 16 vCPUs (AMD EPYC, Intel Xeon)."]}